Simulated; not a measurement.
{"formula": "AgCuCdSiS4", "space_group": "I-4", "property": "point defect", "of": {"defect": "Ag vacancy"}, "method": {"name": "r²SCAN supercell at one k-point, searched from several starting structures in PBEsol, corrected for its size, and set against HSE06's band edges", "program": "VASP 6.6.1, with our DFT code for the band edges and the permittivity, and pydefect 0.10.1 for the correction", "known_error": "This sort of defect wasn't checked systematically, but donors' levels deeper than 0.1 eV were 0.4 eV from measured ones on average, and anion vacancies' 0.6 eV; formation energies were 0.5 eV off for Schottky and Frenkel pairs, nearly all in halides, and a like calculation of neutral oxygen vacancies was 0.8 eV off."}, "notes": ["Charges from +1 to −1 were calculated, in a supercell of 48 atoms whose images lie 10.3 Å apart. There, at one mean-value k-point, away from Γ, VASP relaxed six defect structures with PBEsol, and then, with r²SCAN, the best at each charge that the defect held. A relaxation stops, often at its first step in the second functional, once it is predicted to gain under 4 meV more in the first or 8 meV in the second, and that gain is counted. One that runs out of steps may have up to 50 meV left. The size correction (after Kumagai and Oba) uses a static permittivity of 8.5 to 9.9 by axis.", "The remaining notes are on the crystal's structure and ground state.", "r²SCAN puts Cu's and Ag's filled d levels too high, so such a compound's gap is typically 0.6 to 1.1 eV too narrow, and can close."], "structure": {"cell": {"a": 5.555, "c": 10.663}, "sites": [["Ag", "2a", 0, 0, 0], ["Cu", "2b", 0, 0, 0.5], ["Cd", "2c", 0, 0.5, 0.25], ["Si", "2d", 0, 0.5, 0.75], ["S", "8g", 0.1992, 0.2644, 0.6291]], "relaxed_in": "r²SCAN", "starting_structure": "a calculated one from the Open Quantum Materials Database"}, "values": {"host_band_gap_eV": 2.12, "stable_charges": [0, -1], "transition_levels": [{"charges": "0/-1", "above_valence_band_eV": 0.15, "below_conduction_band_eV": 1.97, "kind": "shallow acceptor"}], "formation_energy_with_fermi_level_at_valence_band_top_eV": {"0": 1.08, "-1": 1.23}, "formation_energy_with_fermi_level_in_mid_gap_eV": 0.17, "growth_for_these_energies": {"favours_the_defect": "most", "chemical_potentials_from_elements_at_0_K_eV": {"Ag": -0.1}, "in_equilibrium_with": ["the phases into which the crystal would decompose, in its place", "solid Ag₂CdSiS₄ (structure by analogy)", "solid Cu₂CdSiS₄ from the Materials Project", "solid Cd₂SiS₄ from Alexandria", "solid Cu₃SiS₄ from Alexandria"]}, "opposite_growth": {"chemical_potentials_from_elements_at_0_K_eV": {"Ag": 0.0}, "in_equilibrium_with": ["the phases into which the crystal would decompose, in its place", "elemental Ag"], "adds_to_formation_energy_eV": 0.1}}, "ground_state": {"method": "r²SCAN", "program": "our DFT code", "energy_above_hull_meV_per_atom": 11, "magnetic_order": "none"}, "notes_on_the_results": {"notes": ["Aligned by the mean electrostatic potential, HSE06's valence-band top lies 0.68 eV below r²SCAN's, and its conduction-band bottom 0.17 eV above r²SCAN's, whose gap is 1.27 eV with the supercell's settings. Unless it is said below, a deep level stays put while those edges move, so its depth changes by that edge's shift.", "The level (0/−1) is shallow: no deeper state of its hole was found by a search that began in PBEsol, and a hydrogen-like model with a calculated band mass of 0.95 free-electron masses binds it by roughly 0.15 eV.", "At a charge of −1, its 4 nearest S (at first 2.53 Å away) move about 0.15 Å inwards.", "These energies put the crystal 11 meV per atom above its competing phases of other formulas, which is within the functional's error, so it is taken as level with them, which narrows the chemical potentials' range or fixes them.", "With the Fermi level less than 0.89 eV below the conduction-band bottom its energy is below zero, so it would form until it had pushed the Fermi level back."]}, "run_times": {"this_property": ["Our DFT code, r²SCAN single point (8 atoms, 4×4×4 k-mesh): 8 s on 4 vCPUs (AMD EPYC).", "Our DFT code, HSE06 single point with band energies (8 atoms, 5×5×5 k-mesh, bands at 1 k-point): 57 s on 16 vCPUs (AMD EPYC).", "Our DFT code, r²SCAN single point with band energies (8 atoms, 128 k-points, bands at 4 k-points): 10 s on 4 vCPUs (AMD EPYC).", "Our DFT code, r²SCAN DFPT Γ-point phonons, permittivity and Born charges with their ground state (8 atoms, 128 k-points, further k-points of its own for the field's response): 43 s on 16 vCPUs (AMD EPYC).", "pydefect, finite-size charge corrections, 5 runs: 2 to 3 s each on 4 vCPUs (AMD EPYC), summing to 13 s.", "Its runs, timed or not, include those on the perfect crystal, and any on an element, but not those behind its hull of competing phases."]}}